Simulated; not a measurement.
{"formula": "Tb2Au2Sn", "space_group": "P4/mbm", "property": "plasma frequency and Fermi velocity", "method": {"name": "r²SCAN", "program": "Our DFT code and BoltzTraP2 26.3.1", "known_error": "In our tests on 28 metals, its plasma frequencies missed the measured ones by 13% in the median and were mostly too high, most of all in the magnets Fe and FeSn, at 1.7 and 2.6 times the measured."}, "notes": ["BoltzTraP2 interpolated the bands from 100 irreducible k-points. The sums over the Fermi surface are at 300 K, without spin–orbit coupling. The plasma frequency is Drude's, unscreened. All electrons are taken to have one mean free path λ, which isn't calculated. Correlations that make electrons heavier are left out.", "The remaining notes are on the crystal's structure and ground state.", "Tb is calculated as trivalent, with its 4f electrons held in the core, so their moment and levels are left out. Its PAW file is pslibrary's, regenerated with an added f projector that was set by agreement with VASP.", "The ground state's values with spin–orbit coupling are our DFT code's without it, plus the changes that VASP finds in r²SCAN, since our DFT code can't add it with our PAW files that hold 4f electrons in the core."], "values": {"plasma_frequency_eV": 4.32, "rms_fermi_velocity_1e5_m_per_s": 6.65, "resistivity_times_mean_free_path_1e-16_ohm_m2": 18.5, "lowest_plasma_frequency_eV": 3.16, "highest_plasma_frequency_eV": 6.0, "resistivity_times_mean_free_path_along_best_axis_1e-16_ohm_m2": 9.55, "resistivity_times_mean_free_path_along_worst_axis_1e-16_ohm_m2": 35.0}, "structure": {"cell": {"a": 7.87, "c": 3.787}, "sites": [["Tb", "4g", 0.1706, 0.6706, 0], ["Au", "4h", 0.3727, 0.8727, 0.5], ["Sn", "2b", 0, 0, 0.5]], "relaxed_in": "r²SCAN", "starting_structure": "a calculated one from the Materials Project"}, "ground_state": {"method": "r²SCAN", "program": "our DFT code", "energy_above_hull_meV_per_atom": 41, "magnetic_order_without_4f_moments": "none"}, "notes_on_the_results": {"notes": ["The plasma frequency is 3.16 eV in the ab plane and 6.00 along c, with a root mean square of 4.32. On their own k-mesh, these sums have 0.38 states per eV and atom at the Fermi level.", "The resistivity times λ is 35.0 × 10⁻¹⁶ Ω m² in the ab plane and 9.55 along c, with a harmonic mean of 18.5."]}, "run_times": {"this_property": ["Our DFT code, r²SCAN single point with band energies (10 atoms, 192 k-points, bands at 42 k-points): 24 s on 4 vCPUs (AMD EPYC).", "Our DFT code, r²SCAN single point with band energies, 2 runs (10 atoms, 192 k-points): 12 s (bands at 100 k-points) and 20 s (bands at 320 k-points) on 16 vCPUs (AMD EPYC).", "BoltzTraP2, band interpolation and Boltzmann transport, 2 runs (10 atoms, 8 bands): 6 s (42 irreducible k-points) and 7 s (100 irreducible k-points) on 4 vCPUs (AMD EPYC).", "Together these used 11 vCPU-minutes."]}}